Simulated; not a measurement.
{"material": "amorphous Ta₇₃Y₂₇ oxide", "family": "amorphous high-κ oxides", "design": {"base": "Ta", "second": "Y", "second_percent": 27, "third": null, "third_percent": 0, "fourth": null, "fourth_percent": 0, "nitrogen": 0}, "nominal_atomic_percent": {"O": 69.04, "Ta": 22.6, "Y": 8.36}, "method": "One cell of this glass, which learned potentials quenched from the melt and DFT then relaxed. One cell's values scatter about the glass's. Springs kept the hot anions from pairing. So fast a quench leaves more disorder than a real glass has, and the composition may really crystallise or unmix. VASP then calculated the cells in r²SCAN+rVV10 at one k-point, without spin. A cell counts as relaxed if no force is over 0.15 eV/Å. A learned potential proposes how the ions follow a strain or a field, and directions in which it slides are pinned. That can leave one cell's modulus a fifth too high. The moduli are Voigt's averages, an upper bound. Neighbours are counted within 1.32 times the cation's usual distance to its three nearest anions, and their means are over the cations. The mean bond length averages each kind of bond's median. The formation energy is from the elements' crystals and molecules, whose runs had their own cutoff and k-meshes, with no correction. The electrons' responses are plain r²SCAN's. The spectrum is of independent electrons on a finer mesh, with the empty bands raised by HSE06's shift. Tauc's line is fitted where α is 30,000 to 200,000 per cm, and no gap is given where it ends well below the cells' lowest transitions. The index is at 633 nm, from ε∞ in a finite field, with that spectrum's dispersion.", "check_against_measurements": {"summary": "Against measurements on dense films and bulk glasses of oxides and oxynitrides, this method's mean error, and its root-mean-square error in a change, were: density 1% low and 5% (45 cases); Young's modulus 18% low and 21% (29 cases); index 1% high and 3% (34 cases); dielectric constant κ 3% low and 37% (76 cases); Tauc gap 13% low and 23% (31 cases, and 1 with no value). Over amorphous materials of all sorts, they were 1% high and 2% for 50 bond lengths, and 1% high and 13% for 53 coordination numbers. No formation energy or thermal conductivity was compared.", "properties": {"density": {"bar": "met", "least_change_taken_as_resolved": "12%"}, "Young's modulus": {"bar": "missed, with an error in a change of 21% (23% among films), against a bar of 11% and 64% for predicting no change", "least_change_taken_as_resolved": "26%"}, "refractive index": {"bar": "missed, with an error in a change of 4.1% among films, against a bar of 3.5% and 19% for predicting no change", "least_change_taken_as_resolved": "7%"}, "dielectric constant κ": {"bar": "missed, with an error in a change of 37% (45% among films), against a bar of 15% and 90% for predicting no change", "least_change_taken_as_resolved": "57%"}, "Tauc gap": {"bar": "missed, with an error in a change of 23%, against a bar of 9% and 39% for predicting no change", "least_change_taken_as_resolved": "26%"}, "mean bond length": {"bar": "missed, with an error in a change of 2.7% among films, against a bar of 2% and 22% for predicting no change", "least_change_taken_as_resolved": "4%"}, "mean coordination number": {"bar": "missed, with an error in a change of 13% (15% among films), against a bar of 10% and 69% for predicting no change", "least_change_taken_as_resolved": "17%"}}}, "atoms_in_the_cell": {"O": 67, "Ta": 22, "Y": 8}, "density_g_per_cm3": 7.439, "mean_coordination": 6.267, "mean_bond_length_angstrom": 2.098, "formation_energy_ev_per_atom": -3.246, "failures": ["It gave no elastic constants. They came out unstable, which this method's noise can cause."], "structure_from_the_learned_potential": {"cubic_cell_side_angstrom": 10.962, "positions_angstrom": {"O": [[1.883, 8.478, 10.084], [4.471, 10.222, 5.792], [1.785, 1.318, 1.687], [1.481, 2.566, 9.212], [7.95, 4.464, 3.104], [5.829, 3.762, 9.223], [5.394, 10.647, 3.299], [6.467, 6.083, 8.68], [7.558, 3.656, 5.874], [9.868, 4.239, 5.642], [4.157, 9.022, 10.925], [9.789, 1.7, 8.505], [3.589, 4.323, 10.166], [5.738, 6.378, 0.374], [7.153, 1.366, 8.993], [4.916, 7.076, 6.554], [2.558, 8.461, 7.512], [4.97, 1.391, 7.096], [5.216, 9.57, 8.651], [8.224, 10.038, 3.636], [2.332, 4.993, 7.866], [3.868, 7.256, 2.311], [8.301, 3.718, 8.256], [0.298, 9.321, 3.606], [2.632, 0.088, 4.309], [8.027, 10.043, 8.935], [0.061, 0.932, 3.507], [4.426, 1.546, 10.106], [3.126, 9.681, 2.373], [7.304, 9.07, 6.306], [10.801, 6.475, 0.181], [5.049, 4.095, 6.804], [2.482, 10.937, 8.766], [8.516, 2.007, 0.071], [1.593, 4.175, 1.492], [8.496, 1.057, 6.189], [6.297, 3.162, 0.984], [7.687, 1.48, 2.565], [8.47, 4.699, 0.446], [1.51, 5.628, 3.935], [4.045, 4.712, 2.994], [2.528, 8.264, 4.717], [0.097, 2.356, 6.668], [8.488, 7.534, 10.222], [1.342, 7.391, 2.367], [10.064, 3.11, 2.179], [1.646, 3.067, 4.202], [7.751, 7.104, 4.176], [6.468, 0.167, 0.424], [3.896, 6.802, 8.924], [10.589, 8.137, 8.521], [1.187, 6.781, 6.269], [10.061, 6.272, 4.138], [7.695, 6.076, 6.49], [10.364, 8.411, 5.641], [3.247, 5.283, 5.548], [2.433, 1.831, 6.8], [5.432, 8.134, 4.225], [2.571, 6.377, 0.443], [0.448, 10.515, 6.873], [4.523, 2.407, 4.6], [1.084, 9.649, 1.114], [10.836, 10.897, 9.596], [10.455, 5.001, 9.011], [6.745, 8.748, 1.652], [9.013, 10.241, 0.41], [6.094, 5.41, 4.544]], "Ta": [[2.624, 8.317, 0.943], [4.649, 4.303, 4.799], [9.148, 2.699, 6.828], [3.956, 9.337, 4.124], [2.538, 5.7, 2.323], [0.565, 8.615, 7.1], [8.908, 0.474, 9.891], [0.857, 2.679, 2.604], [8.16, 3.074, 1.663], [9.33, 5.841, 10.249], [3.737, 1.081, 5.698], [1.387, 10.678, 2.733], [0.616, 7.402, 4.227], [6.778, 4.551, 7.564], [3.385, 9.374, 9.115], [5.004, 5.54, 9.894], [6.604, 7.538, 5.686], [8.435, 5.274, 4.704], [6.143, 1.874, 10.544], [0.743, 1.158, 8.239], [6.986, 10.568, 2.389], [3.151, 6.57, 7.095]], "Y": [[6.706, 8.897, 10.415], [6.091, 6.808, 2.495], [9.791, 10.562, 4.916], [1.411, 4.837, 10.103], [10.519, 8.8, 10.64], [3.715, 2.781, 8.505], [1.102, 4.295, 5.926], [6.582, 10.853, 7.371]]}}, "structure_relaxed_by_dft": {"cubic_cell_side_angstrom": 10.877, "positions_angstrom": {"O": [[1.832, 8.381, 9.973], [4.434, 10.1, 5.643], [1.634, 1.363, 1.612], [1.495, 2.516, 9.17], [7.759, 4.522, 3.065], [5.782, 3.787, 9.198], [5.368, 10.483, 3.138], [6.28, 6.151, 8.648], [7.464, 3.628, 5.964], [9.756, 4.205, 5.699], [4.142, 8.936, 10.808], [9.731, 1.759, 8.588], [3.556, 4.207, 10.14], [5.693, 6.355, 0.415], [7.172, 1.455, 8.876], [4.891, 7.048, 6.53], [2.515, 8.419, 7.397], [4.911, 1.35, 7.02], [5.189, 9.446, 8.508], [8.181, 9.927, 3.596], [2.42, 4.9, 7.8], [3.831, 7.395, 2.406], [8.262, 3.974, 8.346], [0.232, 9.264, 3.533], [2.584, 0.062, 4.205], [7.939, 9.937, 8.918], [0.026, 0.979, 3.527], [4.43, 1.494, 10.007], [3.059, 9.715, 2.235], [7.36, 9.091, 6.241], [10.718, 6.267, 10.845], [4.968, 4.036, 6.781], [2.447, 10.826, 8.7], [8.487, 1.986, 0.133], [1.62, 4.165, 1.525], [8.429, 1.099, 6.237], [6.239, 3.186, 0.987], [7.644, 1.474, 2.553], [8.512, 4.576, 0.321], [1.54, 5.63, 3.899], [4.171, 4.81, 2.954], [2.443, 8.209, 4.635], [0.066, 2.309, 6.661], [8.412, 7.323, 10.057], [1.285, 7.31, 2.243], [9.948, 3.249, 2.339], [1.684, 3.073, 4.236], [7.731, 7.076, 4.183], [6.502, 0.169, 0.329], [3.776, 6.817, 8.881], [10.437, 7.969, 8.431], [1.172, 6.698, 6.229], [9.98, 6.159, 4.093], [7.695, 6.092, 6.519], [10.257, 8.317, 5.565], [3.227, 5.24, 5.477], [2.377, 1.734, 6.743], [5.434, 8.056, 4.22], [2.738, 6.325, 0.439], [0.38, 10.422, 6.835], [4.511, 2.371, 4.528], [1.003, 9.576, 1.056], [10.706, 10.729, 9.527], [10.565, 4.854, 8.69], [6.747, 8.607, 1.592], [8.943, 10.116, 0.524], [6.097, 5.394, 4.679]], "Ta": [[2.571, 8.292, 0.91], [4.641, 4.254, 4.788], [9.068, 2.725, 6.953], [3.928, 9.21, 3.937], [2.572, 5.667, 2.311], [0.521, 8.515, 7.042], [8.826, 0.433, 9.897], [0.814, 2.705, 2.666], [8.088, 3.094, 1.691], [9.253, 5.619, 9.876], [3.69, 1.025, 5.601], [1.31, 10.627, 2.656], [0.592, 7.367, 4.15], [6.665, 4.607, 7.556], [3.375, 9.259, 9.009], [4.854, 5.54, 9.892], [6.599, 7.549, 5.687], [8.355, 5.237, 4.718], [6.13, 1.912, 10.438], [0.74, 1.111, 8.206], [7.01, 10.431, 2.281], [3.125, 6.529, 7.012]], "Y": [[6.618, 8.66, 10.272], [6.075, 6.692, 2.54], [9.678, 10.515, 4.931], [1.428, 4.776, 10.019], [10.368, 8.597, 10.554], [3.677, 2.724, 8.411], [1.072, 4.272, 5.987], [6.563, 10.813, 7.319]]}}, "run_times": ["melt and quench on the learned potential PET-MAD-S 1.6 (with VASP's single points, to correct its pressure), 6 runs (97 to 103 atoms): 7,877 to 10,330 s each on 4 vCPUs (AMD EPYC).", "r²SCAN+rVV10 relaxation in VASP, 6 runs (97 to 103 atoms): 446 to 1,609 s each on 16 vCPUs (AMD EPYC, Intel Xeon).", "r²SCAN response to a field in VASP, 4 runs (97 to 103 atoms): 1,902 to 3,123 s each on 16 vCPUs (AMD EPYC).", "r²SCAN+rVV10 force constants in VASP, 4 runs (97 to 103 atoms): 515 to 903 s each on 16 vCPUs (AMD EPYC).", "r²SCAN+rVV10 elastic constants in VASP, 5 runs (97 to 103 atoms): 842 to 2,065 s each on 16 vCPUs (AMD EPYC, Intel Xeon).", "HSE06 levels in VASP, 4 runs (97 to 103 atoms): 240 to 441 s each on 16 vCPUs (AMD EPYC, Intel Xeon).", "r²SCAN optical spectrum in VASP, 4 runs (97 to 103 atoms): 572 to 1,312 s each on 16 vCPUs (AMD EPYC, Intel Xeon).", "r²SCAN+rVV10 elastic constants in VASP, with no result: 1,283 s on 16 vCPUs (AMD EPYC)."]}